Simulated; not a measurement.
{"formula": "KRuIrO6", "space_group": "P312", "property": "Bader charges", "method": {"name": "r²SCAN, with Bader's analysis of the density", "program": "our DFT code", "known_error": "In our tests on over 100 crystals, our DFT code's and VASP's mean charges of an element differed by 0.01 e in the median, and by about 0.3 e at most, in perchlorates, where our DFT code's match a calculation with all the electrons."}, "notes": ["A Bader charge is not an oxidation state: in a salt it's usually smaller, and in an alloy it also counts how the atoms share the space.", "Our own script averages the atoms' charges, and gives any maximum of the density on a bond between two like atoms of a non-metal or metalloid to those atoms.", "The values leave out spin–orbit coupling.", "The remaining notes are on the crystal's structure and ground state.", "The ground state's two gaps alone don't show whether spin–orbit coupling has inverted the bands.", "With spin–orbit coupling a gap in r²SCAN is usually too narrow, unless the bands are inverted, so it needn't be nearer the real one than the gap without.", "The magnetic orders were compared without spin–orbit coupling, which is strong on Ru and Ir, and can change which is lowest.", "r²SCAN can choose the wrong magnetic order, or give one to a crystal that really has none."], "caution": "The crystal's structure or ground state is in some doubt; see the notes after the results.", "values": {"mean_charges_e": {"K": 0.9, "Ru": 2.13, "Ir": 2.23, "O": -0.88}, "mean_basin_volumes_Å3": {"K": 20.7, "Ru": 10.0, "Ir": 11.1, "O": 15.2}}, "structure": {"cell": {"a": 5.227, "c": 5.788}, "sites": [["K", "1a", 0, 0, 0], ["Ru", "1d", "1/3", "2/3", 0.5], ["Ir", "1f", "2/3", "1/3", 0.5], ["O", "6l", -0.0011, 0.3829, 0.6785]], "relaxed_in": "r²SCAN", "starting_structure": "a calculated one from the Alexandria database"}, "ground_state": {"method": "r²SCAN", "program": "our DFT code", "energy_above_hull_meV_per_atom": 33, "magnetic_order": "ferrimagnetic"}, "notes_on_the_results": {"notes": ["The basins leave out 3% of the cell, where the density is under 0.001 electrons per bohr³.", "The remaining notes are on the crystal's structure and ground state.", "Without a U, the gap in r²SCAN of a compound with moments on an open d shell can be several times too narrow."]}, "run_times": {"this_property": ["Our DFT code, r²SCAN single point with Bader charges (9 atoms, 392 k-points, spin-polarised): 77 s on 4 vCPUs (Intel Xeon)."]}}